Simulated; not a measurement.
{"formula": "BiInF6", "space_group": "R-3", "property": "phonon spectrum", "method": {"name": "harmonic phonons by finite displacements in r²SCAN", "program": "Our DFT code for the forces and phonopy 4.13 for the interpolation, with our own scripts for the force constants and sums", "known_error": "In our tests of r²SCAN, 11 of 136 crystals with a measured structure had an imaginary mode, and in 7 crystals whose lowest mode was at 20i to 73i cm⁻¹, VASP's lay within 9 cm⁻¹ of it."}, "notes": ["The force constants are from frozen waves at 8 distinct wavevectors, on a superlattice that is at least 16 Å across.", "The LO–TO splitting is from Born charges and ε∞ found by perturbation theory in our DFT code with r²SCAN.", "The zone's boundary is listed only where a wave doubles the cell.", "The dispersion's lines are in the reciprocal axes of the conventional cell, and run from Γ up to the wave that doubles the primitive cell. A point with * is interpolated, which is least sure for the lowest branches, and can make a real mode imaginary. At ζ = 0 the longitudinal modes have their shift for that direction.", "A negative frequency is an imaginary one.", "Wavevectors q are in the reciprocal axes of the conventional cell.", "The vibrations are calculated without spin–orbit coupling, which can shift them with such heavy atoms.", "The remaining notes are on the crystal's structure and ground state.", "Without spin–orbit coupling, the gap in r²SCAN of a compound of Pb, Bi or Po can be far wider than the real one, as it is in PbTe and Bi₂Te₃.", "With spin–orbit coupling a gap in r²SCAN is usually too narrow, so it needn't be nearer the real one than the gap without."], "caution": "Some of these results are doubtful; see the notes after them.", "structure": {"cell": {"a": 5.523, "c": 15.387}, "sites": [["Bi", "3a", 0, 0, 0], ["In", "3b", 0, 0, 0.5], ["F", "18f", 0.0174, 0.3759, 0.2464]], "relaxed_in": "r²SCAN", "starting_structure": "a calculated one from the Alexandria database"}, "values": {"has_imaginary_modes": true, "most_imaginary_frequency_cm-1": -16, "most_imaginary_at": "q = (0, 1/2, 1)", "highest_frequency_cm-1": 559, "optical_frequencies_at_gamma_cm-1": [88, 88, 96, 99, 99, 124, 124, 151, 193, 215, 230, 235, 235, 241, 241, 401, 401, 406, 406, 410, 553], "frequencies_at_zone_boundary_cm-1": {"q = (0, 1/2, 1)": [-16, 17, 23, 72, 91, 95, 97, 101, 118, 135, 150, 151, 200, 220, 245, 250, 252, 293, 403, 405, 407, 410, 501, 538], "q = (1/2, 0, 1/2)": [14, 37, 53, 72, 83, 96, 97, 122, 123, 155, 169, 182, 196, 219, 238, 245, 257, 283, 315, 317, 463, 465, 521, 547], "q = (0, 0, 3/2)": [36, 36, 49, 80, 80, 100, 110, 110, 135, 135, 139, 197, 222, 222, 245, 252, 252, 262, 313, 313, 463, 463, 532, 558]}, "dispersion_cm-1": {"(ζ, 0, 0)": {"ζ = 0": [0, 0, 0, 88, 96, 96, 99, 99, 124, 138, 151, 193, 215, 230, 235, 241, 241, 270, 401, 407, 407, 410, 521, 553], "ζ = 3/8*": [29, 35, 49, 66, 82, 95, 102, 115, 122, 139, 167, 182, 197, 222, 234, 250, 257, 273, 342, 352, 445, 450, 521, 545], "ζ = 3/4": [18, 31, 46, 75, 88, 94, 99, 120, 122, 137, 152, 179, 211, 227, 231, 246, 258, 278, 315, 398, 405, 463, 531, 545], "ζ = 9/8*": [32, 37, 49, 72, 87, 92, 104, 109, 130, 134, 150, 186, 221, 226, 233, 252, 257, 260, 340, 350, 446, 447, 532, 553], "ζ = 3/2": [-16, 17, 23, 72, 91, 95, 97, 101, 118, 135, 150, 151, 200, 220, 245, 250, 252, 293, 403, 405, 407, 410, 501, 538]}, "(ζ, ζ, 0)": {"ζ = 0": [0, 0, 0, 88, 96, 96, 99, 99, 124, 138, 151, 193, 215, 230, 235, 241, 241, 270, 401, 407, 407, 410, 521, 553], "ζ = 1/6*": [22, 33, 41, 72, 82, 94, 103, 115, 127, 134, 160, 189, 199, 225, 235, 243, 258, 272, 342, 400, 406, 452, 520, 548], "ζ = 1/4": [22, 34, 54, 70, 83, 90, 95, 106, 136, 141, 167, 178, 197, 221, 233, 239, 270, 278, 317, 396, 406, 465, 525, 540], "ζ = 1/3*": [14, 26, 54, 78, 81, 84, 93, 102, 141, 143, 161, 166, 198, 223, 225, 239, 274, 285, 332, 396, 406, 460, 525, 533], "ζ = 1/2": [-16, 17, 23, 72, 91, 95, 97, 101, 118, 135, 150, 151, 200, 220, 245, 250, 252, 293, 403, 405, 407, 410, 501, 538]}, "(0, 0, ζ)": {"ζ = 0": [0, 0, 0, 88, 88, 99, 99, 100, 124, 124, 187, 193, 215, 235, 235, 241, 241, 255, 401, 401, 407, 407, 541, 553], "ζ = 3/8*": [19, 19, 26, 86, 86, 97, 100, 100, 127, 127, 174, 200, 220, 233, 233, 242, 242, 257, 382, 382, 422, 422, 538, 556], "ζ = 3/4*": [32, 32, 46, 82, 82, 92, 104, 104, 131, 131, 160, 199, 228, 228, 232, 245, 245, 260, 355, 355, 441, 441, 534, 558], "ζ = 9/8*": [37, 37, 52, 80, 80, 94, 108, 108, 134, 134, 146, 198, 224, 224, 242, 249, 249, 262, 326, 326, 457, 457, 532, 559], "ζ = 3/2": [36, 36, 49, 80, 80, 100, 110, 110, 135, 135, 139, 197, 222, 222, 245, 252, 252, 262, 313, 313, 463, 463, 532, 558]}}, "density_of_states": {"bin_width_cm-1": 40, "percent_of_modes": [9, 8, 17, 11, 7, 11, 10, 2, 4, 4, 5, 4, 1, 7], "percent_imaginary": 0.4}, "mean_frequency_cm-1": null, "zero_point_energy_meV_per_atom": null, "vibrational_entropy_J_per_K_mol_atoms": null, "isochoric_heat_capacity_J_per_K_mol_atoms": null}, "ground_state": {"method": "r²SCAN", "program": "our DFT code", "energy_above_hull_meV_per_atom": 52, "magnetic_order": "none"}, "notes_on_the_results": {"notes": ["There are imaginary modes at 1 of the 8 wavevectors that were calculated. The lowest calculated mode is 16i cm⁻¹ at q = (0, 1/2, 1). It has 43% of its kinetic energy on Bi, 31% on In and 26% on F. So the crystal would probably distort at 0 K, unless zero-point motion prevents it. Heat can make such a structure stable, which harmonic phonons can't show.", "The optical frequencies at Γ are without the shift of the longitudinal modes, which takes none above the highest.", "The sums over the modes don't count as values, since they need every mode to be real. With every imaginary mode, which is 0.4% of all, taken as a real one of the same size, the sums over the zone give a mean frequency of 219 cm⁻¹, a zero-point energy of 40.7 meV per atom, and at 298 K an entropy of 32.9 and a heat capacity of 22.1 J/(K·mol of atoms). The lowest gap in the spectrum runs from 57 to 66 cm⁻¹."]}, "run_times": {"this_property": ["Our DFT code, r²SCAN single point, 91 runs: from 6 s (8 atoms, 4×4×4 k-mesh) to 43 s (32 atoms, 16 k-points) on 4 vCPUs (AMD EPYC), summing to 38 min.", "Our DFT code, r²SCAN DFPT permittivity and Born charges with their ground state (8 atoms, 4×4×4 k-mesh, further k-points of its own for the field's response): 13 s on 4 vCPUs (AMD EPYC).", "phonopy, phonon spectrum and thermal properties from given force constants (8 atoms): 4 s on 4 vCPUs (AMD EPYC).", "phonopy, phonon density of states from given force constants (8 atoms): 2 s on 4 vCPUs (AMD EPYC).", "phonopy, phonon dispersion from given force constants (8 atoms): 1 s on 4 vCPUs (AMD EPYC).", "Together these used 2.6 vCPU-hours."]}}